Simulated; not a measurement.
{"formula": "Ag2Te", "space_group": "P42_12", "property": "band gap", "method": {"name": "HSE06, without phonons or spin–orbit coupling, but for the values that name the coupling", "program": "dft", "known_error": "In our tests on 80 compounds of Cu or Ag, HSE06 missed the measured gap by 0.35 eV on average, and was usually too narrow."}, "notes": ["HSE06's band edges were sought on its k-mesh, at points where the ground state's bands lie at or near their edges, and where its own levels pointed to a narrower gap. So a place that symmetry doesn't fix is usually taken from those bands, and is only rough.", "The change that spin–orbit coupling makes to the gap is from HSE06 made self-consistent with it.", "Coordinates of k are in the reciprocal axes of the conventional cell.", "The remaining notes are on the crystal's structure and ground state.", "r²SCAN+rVV10 puts Cu's and Ag's filled d levels too high, so such a compound's gap is typically 0.6 to 1.1 eV too narrow, and can close."], "caution": "Some of these results are doubtful; see the notes after them.", "values": {"band_gap_eV": 0.08, "gap_type": "indirect", "valence_top_at": "near k = (0, 0, 0.31)", "conduction_bottom_at": "Γ", "least_direct_gap_eV": 0.44, "least_direct_gap_at": "near k = (0, 0, 0.2)", "band_gap_with_spin_orbit_eV": 0.0}, "measured": ["Measured on Ag2Te (P21/c): band gap 0.06 eV (bulk).", "Measured on Ag2Te (P21/c): band gap 0.06 eV.", "Measured on Ag2Te (P21/c): band gap 0.02 eV."], "structure": {"cell": {"a": 5.644, "c": 4.764}, "sites": [["Ag", "4e", 0.1841, 0.1841, 0], ["Te", "2c", 0, 0.5, 0.3732]], "relaxed_in": "r²SCAN+rVV10", "starting_structure": "a guess, made by putting other elements into another crystal's structure, and relaxing or resizing it with learned potentials"}, "ground_state": {"method": "r²SCAN+rVV10", "program": "dft", "energy_above_hull_meV_per_atom": 46, "band_gap_eV": 0.0, "band_gap_with_spin_orbit_eV": 0.0, "magnetic_order": "none"}, "notes_on_the_results": {"notes": ["With the coupling, any gap is under 0.05 eV.", "The remaining notes are on the crystal's structure and ground state.", "The crystal's relaxation began in space group P2_1 with 6 atoms in the primitive cell, and ended within 0.03 Å of the higher symmetry of space group P42_12.", "The crystal lies 46 meV per atom above another structure of this formula, a measured one (COD 2001429) in space group P2_1/c."]}, "run_times": {"this_property": ["HSE06 single point with band energies, 6 runs (6 atoms): from 20 s (112 k-points, bands at 9 k-points) to 41 s (112 k-points, bands at 10 k-points) on 16 vCPUs (AMD EPYC), summing to 3.0 min.", "HSE06 single point, 2 runs (6 atoms): 15 s (90 k-points) and 22 s (112 k-points) on 16 vCPUs (AMD EPYC).", "HSE06+SOC single point with band energies (6 atoms, 90 k-points, bands at 2 k-points): 3.2 min on 16 vCPUs (AMD EPYC).", "Together these used 1.8 vCPU-hours."]}}